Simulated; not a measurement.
{"formula": "BaAg2SnS4", "space_group": "I222", "property": "relaxed structure and ground state", "method": {"name": "r²SCAN", "program": "dft", "spin_orbit_shift_from": {"band gap": "r²SCAN+SOC", "formation energy": "r²SCAN+SOC"}, "in_general": "The crystal is relaxed with density functional theory in a plane-wave PAW code, using r²SCAN, a meta-GGA functional, with spin. DFT starts from a learned potential's guess (PET-MAD or PET-OMat) where that lies near the starting structure, and from the starting structure too where the guess goes far. A few collinear magnetic orders are tried wherever a moment survives, and the relaxation keeps the starting symmetry unless such an order lowers it. All this is at 0 K, for perfectly ordered crystals, without zero-point energy, spin–orbit coupling, a Hubbard U or long-range dispersion forces."}, "structure": {"cell": {"a": 6.862, "b": 7.232, "c": 8.188}, "sites": [["Ag", "4i", 0, 0, 0.3134], ["Ba", "2b", 0.5, 0, 0], ["Sn", "2d", 0, 0.5, 0], ["S", "8k", 0.2031, 0.3088, 0.1701]], "relaxed_in": "r²SCAN", "starting_structure": "a measured one from the Crystallography Open Database", "before_relaxation": {"space_group": "I222", "cell": {"a": 6.854, "b": 7.127, "c": 8.117}, "sites": [["Ag", "4i", 0, 0, 0.2959], ["Ba", "2b", 0.5, 0, 0], ["Sn", "2d", 0, 0.5, 0], ["S", "8k", 0.2016, 0.3057, 0.1681]]}}, "values": {"volume_Å3_per_atom": 25.39, "density_g_per_cm3": 4.9, "formation_energy_eV_per_atom": -0.931, "cohesive_energy_eV_per_atom": 3.79, "band_gap_eV": 0.82, "least_direct_gap_eV": 1.3, "formation_energy_with_spin_orbit_eV_per_atom": -0.928, "band_gap_with_spin_orbit_eV": 0.81, "magnetic_order": "none"}, "measured": ["Measured at an unlisted temperature: a = 6.854 Å, b = 7.127 Å and c = 8.117 Å (Teske and Vetter, Zeitschrift für anorganische und allgemeine Chemie 427, 200, 1976; COD 1509717). The relaxed volume is 2.5% larger. In the measured cell, the relaxed fractional coordinates put every atom within 0.15 Å of its measured place."], "notes_on_the_results": {"notes": ["Relaxed BaAg₂SnS₄: space group I222, 8 atoms in the primitive cell, 25.39 Å³ per atom, 4.90 g/cm³", "Neighbours: Ag has 4 S (2 at 2.47 and 2 at 2.88 Å, the nearest two 174° apart) and 1 Ag at 3.06 Å [AgS₄, with angles of 89, 93, 132 and 174°]. Ba has 8 S (4 at 3.33 and 4 at 3.34 Å) [BaS₈ triangular dodecahedron]. Sn has 4 S at 2.41 Å [SnS₄ tetrahedron]. S has 1 Sn at 2.41 Å, 2 Ag at 2.47 and 2.88 Å and 2 Ba at 3.33 and 3.34 Å. The shortest Ag–Sn distance is 3.76 Å and Ag–Ba 3.93 Å.", "DFT ends in this structure both from the starting structure and from a learned potential's guess.", "Formation energy: −0.931 eV per atom, from fcc Ag (space group Fm-3m), bcc Ba (space group Im-3m), grey Sn (space group Fd-3m) and orthorhombic S₈ (space group Fddd).", "Magnetism: no moments survive from a start with parallel spins.", "Band gap (r²SCAN): 0.82 eV, indirect, from the zone-boundary point k = (0, 0, 1) to Γ. The least direct gap is 1.30 eV, at the zone-boundary point k = (0, 0, 1). Here k is in the reciprocal axes of the conventional cell.", "Band gap in r²SCAN, with spin–orbit coupling: 0.81 eV, against 0.82 eV without it. With it the least direct gap is 1.30 eV.", "In r²SCAN the coupling raises the formation energy by 0.003 eV per atom, to −0.928."]}, "run_times": {"this_calculation": ["r²SCAN single point, 6 runs (8 atoms): from 6 s (4×4×4 k-mesh) to 13 s (192 k-points) on 4 vCPUs (AMD EPYC), summing to 63 s.", "r²SCAN relaxation, 2 runs (8 atoms): 13 s (96 k-points, 4 steps) and 13 s (4×4×4 k-mesh, 5 steps) on 4 vCPUs (AMD EPYC).", "r²SCAN single point with band energies, 2 runs (8 atoms, 5×5×5 k-mesh): 8 s (bands at 8 k-points) and 31 s (bands at 102 k-points) on 4 vCPUs.", "r²SCAN+SOC single point with band energies (8 atoms, 4×4×4 k-mesh, bands at 10 k-points): 7 s on 16 vCPUs (AMD EPYC).", "Together these used 10 vCPU-minutes."]}}